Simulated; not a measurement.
{"formula": "YPO4", "space_group": "I4_1/amd", "property": "elastic stiffness", "method": {"name": "r²SCAN, from the stresses under strains of about 1% with the atoms relaxed, at 0 K", "program": "dft", "known_error": "In our tests of r²SCAN on semiconductors and insulators without moments, the bulk modulus was typically 6% from the measured one (167 crystals), and the shear modulus 4%, mostly too high (57)."}, "notes": ["The constants are the independent ones, in Voigt's notation, with x along a and y in the plane of a and b.", "The first three moduli are a polycrystal's, as Hill's means of Reuss's and Voigt's bounds, and they give the sound speeds and the Debye temperature. The hydrostatic bulk modulus is a single crystal's, in the limit of zero pressure. The minimum conductivity is Cahill's estimate of what vibrations alone would carry in the same solid fully disordered, at high temperature, and isn't the crystal's.", "An elastically stable crystal can still have unstable vibrations.", "The remaining notes are on the crystal's structure and ground state.", "The gap in r²SCAN is typically 20 to 30% too narrow, by our tests."], "caution": "Some of these results are doubtful; see the notes after them.", "values": {"bulk_modulus_GPa": 149, "shear_modulus_GPa": 65.3, "young_modulus_GPa": 171, "poisson_ratio": 0.31, "elastically_stable": true, "elastic_constants_GPa": {"C11": 276, "C12": 30.8, "C13": 99.4, "C33": 376, "C44": 77.1, "C66": 17.6}, "density_g_per_cm3": 4.25, "hydrostatic_bulk_modulus_GPa": 145, "bulk_modulus_bounds_GPa": [145, 154], "shear_modulus_bounds_GPa": [49.6, 81.0], "universal_anisotropy_index": 3.2, "bulk_over_shear_modulus": 2.29, "young_moduli_along_x_y_z_GPa": [250, 250, 311], "linear_compressibilities_along_x_y_z_per_TPa": [2.89, 2.89, 1.13], "longitudinal_sound_speed_km_per_s": 7.46, "transverse_sound_speed_km_per_s": 3.92, "mean_sound_speed_km_per_s": 4.38, "debye_temperature_K": 570, "minimum_lattice_thermal_conductivity_W_per_m_K": 1.6}, "measured": ["The measured bulk modulus is 149 GPa, at room temperature, by x-ray diffraction under compression, on a powder (Lacomba-Perales et al., arXiv:0911.5669, 2009).", "A bulk modulus that is fitted to volumes under pressure depends on how fast the fit lets it rise with pressure, and can be off by several per cent. At room temperature it also tends to lie below its value at 0 K.", "Measured: bulk modulus 149 GPa (zircon, 300 K, synchrotron powder XRD).", "Measured: density 4.31 g/cm³.", "Measured: density 4.27 g/cm³ (xenotime).", "Measured: density 4.307 g/cm³ (xenotime (zircon type), 299 K, X-ray density, X-ray diffraction)."], "structure": {"origin_choice": 2, "cell": {"a": 6.904, "c": 6.025}, "sites": [["Y", "4a", 0, 0.75, 0.125], ["P", "4b", 0, 0.25, 0.375], ["O", "16h", 0, 0.0754, 0.2157]], "relaxed_in": "r²SCAN", "starting_structure": "a measured one from the Crystallography Open Database"}, "ground_state": {"method": "r²SCAN", "program": "dft", "energy_above_hull_meV_per_atom": 0, "magnetic_order": "none"}, "notes_on_the_results": {"notes": ["The crystal is so anisotropic that its polycrystal's shear modulus, and what follows from that, is only a rough guide.", "The remaining notes are on the crystal's structure and ground state.", "Learned potentials relaxed some other structures of this formula and put them higher, and DFT didn't calculate them, so one may still be lower."]}, "run_times": {"this_property": ["r²SCAN relaxation in a fixed cell for the elastic constants, 2 runs (12 atoms, 5×5×5 k-mesh): 19 s (7 steps) and 19 s (6 steps) on 16 vCPUs (AMD EPYC).", "r²SCAN relaxation in a fixed cell for the elastic constants, 2 runs (12 atoms, 5×5×5 k-mesh, 4 steps): 24 to 25 s each on 4 vCPUs (AMD EPYC).", "Together these used 13 vCPU-minutes."]}}